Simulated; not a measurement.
{"material": "amorphous La₇₅Mg₂₅ oxynitride with 13% N", "nominal_atomic_percent": {"La": 32.74, "Mg": 10.91, "N": 7.33, "O": 49.03}, "how_its_cells_were_made": "The learned potential PET-MAD-S 1.6 cooled 6 melts of about 101 atoms (starting temperature 3400 to 3900 K) at 76 to 87 K/ps, with its pressure corrected to DFT's, to 45% of their starting temperature, and then to 300 K in a few ps. VASP, in r²SCAN+rVV10 without spin, then relaxed each glass's atoms and volume at 0 K. Springs kept the hot anions from pairing. So fast a quench leaves more disorder than a real glass has, and the composition may really crystallise or unmix.", "cells": 6, "density": {"method": "The volume that VASP's r²SCAN+rVV10 gave after the learned potential's quench.", "known_error": "It was 4% from the measured density (root mean square) in 45 oxide glasses and dense films.", "g_per_cm3": 5.74}, "thermal_conductivity": {"method": "Calculated by the harmonic theory of Allen and Feldman, in r²SCAN+rVV10 without spin, by our plane-wave PAW DFT code. That relaxed each cell's atoms again at its volume, to 0.003 eV/Å, and found its force constants by perturbation theory, at 500 eV and Γ. They were interpolated to 4×4×4 wavevectors, with the long-ranged forces of the Born charges. A mode's diffusivity sums its couplings to the others by the heat flux, and we gave that sum's delta function a Gaussian's standard deviation of 0.83 to 0.9 meV, which is four spacings of the lower half of the modes. The modes have Bose–Einstein statistics, and the structure is frozen at every temperature. Anharmonicity, the long free paths of sound waves, any electrons' heat and a film's interfaces are left out.", "known_error": "It usually reads low, and it failed its check on films. For about 55 bulk oxide glasses at room temperature, it gave a median 0.8 of the measured value, and 0.65 to 1.1 for eight in ten. About a quarter of those were measured as diffusivities, which we multiplied by our own heat capacities. For 19 oxide and nitride films the median was 0.8 too, but that range was 0.5 to 1.6, and it predicted the changes between one laboratory's films no better than assuming none. In–Zn and In–Ga–Zn oxides read 0.45 to 0.75, and no oxide of Hf or Zr could be checked. Other temperatures are nearly unchecked, and the cold values can be much lower still, as Si₃N₄'s was at 100 K.", "numerical_tests": "In tests on three to fourteen oxide cells each, other k-points, a higher cutoff or HSE06 moved the value at 300 K by under 2%. Twice the atoms moved Al₂O₃'s by 2%, and SiO₂'s by −1 ± 8%. VASP's force constants, with our own sum, agreed within 3% in two cells.", "at_300_k_w_per_m_k": 0.741, "its_standard_error_over_the_cells": 0.008, "by_cell_at_300_k_w_per_m_k": {"1": 0.766, "2": 0.732, "3": 0.735, "4": 0.72, "5": 0.766, "6": 0.724}, "thermal_diffusivity_at_300_k_mm2_per_s": 0.351, "by_temperature_w_per_m_k": {"100 K": 0.417, "150 K": 0.554, "200 K": 0.644, "250 K": 0.702, "300 K": 0.741, "400 K": 0.785, "500 K": 0.809, "600 K": 0.822}}, "minimum_thermal_conductivity": {"method": "Cahill and Pohl's formula, for comparison, with the speeds of sound from Voigt's averages of VASP's r²SCAN+rVV10 elastic constants. For those a learned potential proposed how the ions follow a strain.", "known_error": "For about 75 oxides and nitrides, the value at 300 K was a median 1.0 times the measured one, and 0.7 to 1.6 for eight in ten. Such cells' Young's moduli average about a fifth under the measured ones, so the speeds are probably a tenth low.", "longitudinal_and_transverse_speeds_km_per_s": [4.69, 2.37], "at_300_k_w_per_m_k": 0.74, "at_high_temperature_w_per_m_k": 0.81}, "thermodynamics": {"method": "Our harmonic sums over the same r²SCAN+rVV10 modes of our DFT code, at constant volume.", "known_error": "They weren't checked against measurements. They leave out anharmonicity, expansion, the glass transition and the configurational entropy.", "heat_capacity_j_per_g_k": {"100 K": 0.182, "150 K": 0.258, "200 K": 0.31, "250 K": 0.345, "300 K": 0.368, "400 K": 0.395, "500 K": 0.409, "600 K": 0.417}, "vibrational_entropy_at_300_k_j_per_k_and_mole_of_atoms": 25.2, "zero_point_energy_mev_per_atom": 51.7}, "vibrations": {"method": "Our sums over the same harmonic r²SCAN+rVV10 modes and Allen–Feldman diffusivities of our DFT code, with the cells pooled. A participation ratio is 1 where all atoms share a mode's energy equally.", "known_error": "They weren't checked against measurements. In four cells of various glasses, VASP's wavenumbers agreed within about 5 cm⁻¹ (root mean square). So small a cell describes the lowest band poorly, and overstates a localised mode's participation ratio.", "columns": ["per cent of the modes", "their mean diffusivity in mm²/s", "per cent of the conductivity at 300 K", "their mean participation ratio at Γ", "per cent of the infrared intensity at Γ, by the Born charges of every cell"], "by_wavenumber_per_cm": {"0 to 50": [3.1, 0.717, 7.6, 0.22, 0.4], "50 to 100": [11.7, 0.484, 19.0, 0.25, 1.8], "100 to 150": [12.3, 0.396, 16.1, 0.29, 4.6], "150 to 200": [10.3, 0.298, 9.8, 0.38, 12.1], "200 to 250": [10.1, 0.277, 8.7, 0.4, 19.2], "250 to 300": [10.6, 0.321, 10.0, 0.37, 17.9], "300 to 350": [10.7, 0.317, 9.4, 0.37, 15.3], "350 to 400": [8.1, 0.285, 6.0, 0.34, 10.5], "400 to 450": [5.1, 0.261, 3.2, 0.3, 5.2], "450 to 500": [5.4, 0.319, 3.8, 0.33, 5.0], "500 to 550": [5.6, 0.299, 3.5, 0.29, 3.8], "550 to 600": [4.5, 0.265, 2.2, 0.21, 2.5], "600 to 650": [1.8, 0.18, 0.6, 0.09, 1.3], "650 to 700": [0.6, 0.064, 0.1, 0.04, 0.4], "700 to 750": [0.1, 0.005, 0.0, 0.02, 0.0]}}, "dielectric_response": {"method": "Perturbation theory in r²SCAN+rVV10 by our DFT code, on a shifted 2×2×2 mesh, with the ions' part from the harmonic modes at Γ. One soft mode can dominate that part in a cell, so these are medians over every cell.", "known_error": "These weren't themselves checked against measurements. In 356 oxide cells both constants were a median 2% above those of a method in VASP, whose static constant erred by about 25% against measured oxides. That one was 1.6 to 1.8 times too high for five of nine films with much La or Zr, and only 0.4 to 0.6 of the four highest measured constants, those of Nb₂O₅, SrTa₂O₆, LaLuO₃ and a bismuth borate.", "electronic_dielectric_constant": 4.51, "static_dielectric_constant": 26.2, "mean_born_charges_e": {"La": 3.97, "Mg": 1.9, "N": -3.14, "O": -2.6}}, "run_times": ["r²SCAN+rVV10 relaxation, perturbation theory with a field and Allen–Feldman sums in our DFT code, 6 runs (96 to 103 atoms): 450 to 918 s each on 16 vCPUs (AMD EPYC)."]}